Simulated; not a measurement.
{"formula": "Ba2YGaTe5", "space_group": "Cmc2_1", "property": "point defect", "of": {"defect": "Ga on Y's site"}, "method": {"name": "HSE06 supercell at one k-point, with the atoms held where r²SCAN+rVV10 left them after a search in PBEsol, and corrected for its size", "program": "VASP 6.6.1, with our DFT code for the band gap and the permittivities, and pydefect 0.10.1 for the correction", "known_error": "This sort of defect wasn't checked systematically, but donors' levels deeper than 0.1 eV were 0.3 eV from measured ones on average, and anion vacancies' 0.5 eV."}, "notes": ["Charges from +2 to −2 were calculated, in a supercell of 54 atoms whose images lie 12.1 Å apart. There, at one mean-value k-point, away from Γ, VASP relaxed 18 defect structures with PBEsol, and then, with r²SCAN+rVV10, the best at each charge that the defect held. A relaxation stops, often at its first step in the second functional, once it is predicted to gain under 4 meV more in the first or 8 meV in the second, and that gain is counted. One that runs out of steps may have up to 50 meV left. The size correction (after Kumagai and Oba) uses a static permittivity of 13.4 to 14.4 by axis.", "An electron that might trap itself beside it wasn't sought. Only the nearest neighbours are listed, so longer bonds may be left out.", "The remaining notes are on the crystal's structure and ground state.", "Without spin–orbit coupling, a narrow gap in r²SCAN+rVV10 of a compound of Sb, Te, Hg or Tl can be too wide as well as too narrow.", "With spin–orbit coupling a gap in r²SCAN+rVV10 is usually too narrow, so it needn't be nearer the real one than the gap without."], "structure": {"cell": {"a": 4.467, "b": 20.16, "c": 14.149}, "sites": [["Ba", "4a", 0, 0.1215, 0], ["Ba", "4a", 0, 0.1268, 0.3612], ["Y", "4a", 0, 0.204, 0.6625], ["Ga", "4a", 0, 0.4405, 0.2609], ["Te", "4a", 0, 0.0439, 0.653], ["Te", "4a", 0, 0.2969, 0.0175], ["Te", "4a", 0, 0.3126, 0.3168], ["Te", "4a", 0, 0.3518, 0.6795], ["Te", "4a", 0, 0.4984, 0.9207]], "relaxed_in": "r²SCAN+rVV10", "starting_structure": "a measured one from the Crystallography Open Database"}, "values": {"host_band_gap_eV": 1.08, "stable_charges": [0], "transition_levels": []}, "ground_state": {"method": "r²SCAN+rVV10", "program": "our DFT code", "energy_above_hull_meV_per_atom": 0, "magnetic_order": "none"}, "notes_on_the_results": {"notes": ["VASP then ran HSE06 on five of the defect's structures and on the perfect cell, with the atoms held. Those are the states that were stable in r²SCAN or might become so, and the hybrid hasn't tested any other charge. The valence-band top is the perfect cell's highest level, moved by r²SCAN's step from its k-point to the true top, and the gap of 1.1 eV is HSE06's by our DFT code. These values leave out spin–orbit coupling, which narrows the ground state's gap by 0.23 eV.", "The defect is neutral at every Fermi level, with no level found in the gap. No positive state was found to be stable in the gap (though the crossing (+2/0) lies only 0.02 eV inside the valence band). No negative state was found to be stable in the gap (though the crossing (0/−1) lies only 0.27 eV inside the conduction band).", "Counting from the valence-band top, the study from r²SCAN+rVV10's energies, in the same gap, has no level in the gap.", "At a charge of 0, it has 4 Te at 2.63 to 2.73 Å, where Y had 6 Te at 2.99 to 3.23 Å (of which 2 Te are now 3.86 Å away), and lies 0.7 Å off the site."]}, "run_times": {"this_property": ["Our DFT code, r²SCAN single point (18 atoms, 20 k-points): 29 s on 4 vCPUs (AMD EPYC).", "Our DFT code, r²SCAN single point (18 atoms, 81 k-points): 22 s on 16 vCPUs (AMD EPYC).", "Our DFT code, r²SCAN single point with band energies, 2 runs (18 atoms, 40 k-points): 23 s (bands at 16 k-points) and 54 s (bands at 66 k-points) on 16 vCPUs (AMD EPYC).", "Our DFT code, r²SCAN single point with band energies (18 atoms, 40 k-points, bands at 4 k-points): 37 s on 4 vCPUs (AMD EPYC 9R45).", "Our DFT code, HSE06 single point with band energies (18 atoms, 24 k-points, bands at 1 k-point): 4.0 min on 32 vCPUs (AMD EPYC).", "Our DFT code, r²SCAN DFPT Γ-point phonons, permittivity and Born charges with their ground state (18 atoms, 81 k-points, further k-points of its own for the field's response): 16 s on one H100 GPU.", "pydefect, finite-size charge corrections, 26 runs: 2 to 4 s each on 4 vCPUs (AMD EPYC), summing to 75 s.", "Its runs, timed or not, include those on the perfect crystal, and the semilocal search for the defect's structures."]}}